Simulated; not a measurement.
{"material": "amorphous SiO₂/largely crystalline HfO₂ with an oxide layer of 50% Be and 50% La, at 3.6×10¹⁴ cations/cm²", "family": "thinner and thicker dipole layers between amorphous silica and largely crystalline hafnia", "design": {"dopant": "La", "codopant": "Be", "share": 50, "cations": 4}, "added_cations_1e14_per_cm2": {"Be": 1.81, "La": 1.81}, "method": "Learned potentials made this structure. NEP89 quenched the two films, and PET-MAD relaxed them, and then, with every mass set to 25 u, melted the middle of the stack at 5000 K, held it at 3200 K for 4.5 ps, cooled it to 1400 K in 9 ps and then to 100 K, and relaxed it. r²SCAN at 500 eV (PAW, Γ point, dipole correction) then relaxed it for up to 12 steps, towards 0.12 eV/Å. Atoms tagged 0 stayed where the potentials put them, and those tagged 2 moved as one body. The undoped stacks' and crystalline oxides' values were calculated beforehand in the DFT code, with the same PAW files. A threshold shift is the vacuum step of a blank, which is the same stack with a layer of HfO₂, less this stack's. The blank's layer has as many cations as this one. What HSE06 adds to the blank is taken from a blank with eight. No cell was tested for whether bonds still join the silica to the hafnia.", "check_against_measurements": "At this dose the method failed its check. With La, Al and Y, mean shifts from the blank were 0.165 V off, where predicting no shift gives 0.166, though the three came out in the measured order. From the stack with no layer, which wasn't the check's zero, they were 0.05 V off. The measured values were interpolated or scaled from other doses, and the other elements and quantities are unchecked at this one. No measured shift was compared for Be. Measured with La alone, in other stacks: −55 mV for each 10¹⁴/cm² (Suarez-Segovia et al., IEEE Electron Device Letters), and −0.35 V from a cap of unknown dose (Sato et al., VLSI Symposium 2008).", "limits": "There is no silicon channel, gate metal or fixed charge, and the layer was put at the interface by hand. The potentials have no explicit long-range electrostatics. PET-MAD's energies favour large dipoles more than r²SCAN's do, so it probably exaggerates differences between layers. The slab's free faces can set its gap. The melt's height is fixed by an assumed volume for each oxide, which the added thickness mostly repeats.", "note": "This is one small glass. Its step scatters from glass to glass by 0.6 to 1.2 V, depending on the layer, so only the mean of many is a prediction. A state's shares are as the DFT code divides it among the atoms, and another division would give other shares.", "zero_of_the_shifts": "The blank only adds HfO₂ to HfO₂, which should shift nothing, yet its vacuum step lies 0.21 ± 0.05 V from that of the stack with no layer, for an unknown cause. So the zero of these shifts is unsure by about that much, and those from the blank were mostly more negative than the measured ones.", "threshold_shift_of_all_cells_V": {"mean": -0.301, "standard_error": 0.077, "cells": 127, "mean_from_the_stack_with_no_layer": -0.089}, "r2SCAN": {"vacuum_step_hafnia_less_silica_eV": -1.91, "slab_gap_eV": 3.476, "highest_filled_state_shares": {"O": 0.93, "Si": 0.01, "Hf": 0.02, "Be": 0.03, "La": 0.01}, "lowest_empty_state_shares": {"O": 0.45, "Si": 0.0, "Hf": 0.55, "Be": 0.0, "La": 0.0}, "threshold_shift_V": 0.031, "largest_force_left_eV_per_angstrom": 0.091, "dopants": {"Be": {"effective_coordination_number": 3.88, "oxygen_bond_angstrom": 1.624, "share_of_its_oxygens_on_Si": 0.0, "share_of_its_oxygens_on_Hf": 1.0}, "La": {"effective_coordination_number": 5.55, "oxygen_bond_angstrom": 2.445, "share_of_its_oxygens_on_Si": 0.5, "share_of_its_oxygens_on_Hf": 0.7}}, "Si_O_Si_bridges": 41, "oxygens_on_one_Si": 14, "O_O_bonds": 0}, "structure_from_the_learned_potentials": {"cell_angstrom": [10.5, 10.5, 27.0], "elements": "O Si Si O O Si Si O O Si O O O O O O Si Si O O O O O Si O O O O O Si O O Si Si Si O O O O O Si O Si O O Si O Si O O O O O O Si Si Si O Si O Si O O O O O Si Si Si O O O O O Hf O O O O O Hf O Hf O Hf O O O O Hf O O O O O Hf O Hf Hf O Hf O O Hf Hf O O O O Hf O O Hf O O Hf Hf O Hf Hf O Hf Hf O O O Hf O O O O Hf O Hf O O Hf Hf O O O O O O Be O La La Be O O O O", "tags": "100010010110110111110011000011111010011100101100100110011100101100100111222212212121221211222221122221211212112212211212111111212112211222111111111111111", "positions_angstrom": [[1.36, 2.841, 10.479], [0.858, 0.258, 6.39], [0.683, 7.931, 6.042], [0.767, 7.976, 7.672], [7.642, 0.896, 13.832], [5.648, 7.048, 6.297], [1.409, 3.101, 6.455], [4.771, 6.061, 12.457], [6.904, 7.275, 5.244], [1.281, 1.909, 11.791], [10.387, 9.24, 11.993], [8.52, 2.298, 7.918], [5.129, 2.954, 11.662], [5.247, 0.313, 11.358], [2.857, 6.079, 7.762], [2.541, 2.157, 12.772], [0.699, 5.577, 11.635], [5.047, 1.779, 10.566], [8.601, 7.796, 10.8], [1.767, 8.716, 10.067], [10.346, 3.455, 6.197], [1.143, 9.414, 5.508], [3.99, 3.664, 14.368], [9.213, 9.256, 10.847], [4.306, 6.373, 5.641], [8.108, 4.556, 6.696], [7.948, 8.412, 7.329], [8.141, 2.042, 5.444], [7.875, 10.126, 11.245], [7.596, 2.553, 9.275], [9.641, 5.473, 11.095], [1.713, 5.94, 10.392], [5.398, 6.774, 11.152], [8.178, 8.204, 5.708], [6.318, 9.689, 10.882], [1.36, 10.481, 7.913], [1.685, 6.778, 5.514], [3.668, 1.764, 9.68], [6.323, 9.324, 9.316], [2.305, 8.926, 12.836], [8.206, 0.493, 5.998], [6.148, 6.028, 7.445], [7.222, 10.3, 14.935], [6.993, 0.261, 7.093], [0.92, 4.221, 12.512], [1.502, 9.424, 11.542], [1.627, 2.932, 8.042], [8.802, 3.104, 6.521], [9.936, 9.599, 9.439], [5.395, 8.51, 7.026], [6.852, 3.969, 8.947], [8.408, 2.458, 10.653], [4.294, 6.688, 9.952], [9.749, 0.4, 6.512], [2.838, 5.842, 6.168], [2.537, 2.897, 9.385], [8.396, 6.264, 10.437], [6.826, 6.029, 10.862], [6.639, 9.308, 7.761], [1.596, 1.596, 5.822], [2.796, 2.607, 14.273], [2.412, 4.269, 5.882], [5.708, 8.337, 11.607], [6.268, 1.624, 9.484], [9.667, 7.594, 5.519], [8.064, 9.692, 5.003], [3.032, 5.807, 9.384], [0.899, 9.18, 8.763], [7.376, 5.182, 8.013], [8.463, 6.032, 8.844], [3.198, 1.238, 15.098], [3.422, 4.25, 9.472], [4.646, 6.573, 20.185], [4.315, 8.322, 21.996], [3.167, 10.073, 21.57], [7.124, 4.823, 21.95], [5.205, 7.37, 15.414], [9.568, 8.326, 21.994], [7.167, 10.076, 19.991], [10.389, 1.71, 12.546], [0.503, 1.323, 20.464], [3.1, 0.268, 17.406], [5.76, 4.822, 20.472], [0.354, 10.442, 16.161], [3.17, 3.072, 21.568], [1.872, 4.828, 21.946], [0.603, 1.268, 18.327], [7.173, 6.567, 19.989], [6.936, 7.084, 17.337], [9.455, 0.081, 17.64], [4.643, 3.073, 20.177], [4.641, 10.076, 20.186], [9.894, 6.576, 20.181], [1.871, 1.323, 21.936], [9.568, 4.828, 21.997], [4.937, 6.708, 17.231], [4.271, 8.259, 18.234], [8.423, 6.573, 21.574], [5.758, 1.325, 20.475], [9.566, 1.319, 21.992], [8.421, 3.074, 21.579], [1.683, 0.456, 11.173], [1.918, 3.077, 19.984], [4.845, 1.53, 16.628], [5.43, 4.331, 13.164], [7.173, 3.074, 19.992], [5.828, 1.578, 18.356], [9.894, 3.077, 20.188], [1.415, 3.047, 15.106], [0.16, 4.728, 14.316], [9.887, 10.073, 20.175], [7.126, 8.323, 21.942], [1.628, 1.43, 16.607], [1.918, 10.07, 19.983], [1.922, 6.572, 19.984], [7.261, 3.17, 17.838], [10.15, 6.371, 17.512], [4.312, 1.328, 21.996], [7.437, 7.053, 15.316], [3.17, 6.572, 21.572], [5.932, 4.954, 18.353], [2.495, 8.951, 17.739], [2.687, 4.265, 18.322], [8.535, 5.095, 17.874], [0.792, 4.775, 18.342], [6.208, 2.864, 16.202], [0.508, 4.827, 20.469], [8.112, 10.219, 16.27], [1.874, 8.325, 21.941], [7.215, 8.786, 14.284], [0.562, 8.218, 18.276], [8.421, 10.072, 21.572], [7.124, 1.327, 21.951], [8.509, 2.264, 12.68], [9.227, 7.65, 16.269], [4.314, 4.819, 21.991], [0.507, 8.327, 20.466], [5.756, 8.324, 20.472], [0.656, 5.939, 15.868], [8.667, 1.833, 17.763], [3.184, 2.78, 17.236], [5.651, 0.066, 15.41], [8.926, 5.992, 14.239], [2.48, 8.49, 15.822], [7.977, 4.661, 14.071], [7.351, 3.928, 12.78], [0.416, 8.173, 14.565], [4.238, 8.977, 14.153], [7.308, 5.982, 18.379], [3.267, 5.704, 17.24], [9.127, 3.479, 14.35], [0.747, 6.549, 12.964], [6.603, 5.262, 14.708]]}, "structure_after_r2SCAN": {"cell_angstrom": [10.5, 10.5, 27.0], "elements": "O Si Si O O Si Si O O Si O O O O O O Si Si O O O O O Si O O O O O Si O O Si Si Si O O O O O Si O Si O O Si O Si O O O O O O Si Si Si O Si O Si O O O O O Si Si Si O O O O O Hf O O O O O Hf O Hf O Hf O O O O Hf O O O O O Hf O Hf Hf O Hf O O Hf Hf O O O O Hf O O Hf O O Hf Hf O Hf Hf O Hf Hf O O O Hf O O O O Hf O Hf O O Hf Hf O O O O O O Be O La La Be O O O O", "tags": "100010010110110111110011000011111010011100101100100110011100101100100111222212212121221211222221122221211212112212211212111111212112211222111111111111111", "positions_angstrom": [[1.384, 2.816, 10.403], [0.858, 0.258, 6.39], [0.683, 7.931, 6.042], [0.767, 7.976, 7.672], [7.843, 0.892, 13.728], [5.648, 7.048, 6.297], [1.409, 3.101, 6.455], [4.829, 6.064, 12.457], [6.904, 7.275, 5.244], [1.389, 1.906, 11.722], [10.446, 9.266, 11.968], [8.52, 2.298, 7.918], [5.259, 2.98, 11.62], [5.282, 0.317, 11.364], [2.857, 6.079, 7.762], [2.717, 2.246, 12.582], [0.738, 5.54, 11.535], [5.105, 1.786, 10.556], [8.672, 7.759, 10.84], [1.789, 8.691, 10.034], [10.346, 3.455, 6.197], [1.143, 9.414, 5.508], [4.207, 3.601, 14.301], [9.242, 9.236, 10.849], [4.306, 6.373, 5.641], [8.108, 4.556, 6.696], [7.948, 8.412, 7.329], [8.141, 2.042, 5.444], [7.901, 10.1, 11.217], [7.628, 2.563, 9.278], [9.676, 5.424, 11.024], [1.738, 5.914, 10.304], [5.426, 6.769, 11.136], [8.178, 8.204, 5.708], [6.346, 9.695, 10.864], [1.36, 10.481, 7.913], [1.685, 6.778, 5.514], [3.731, 1.77, 9.663], [6.319, 9.305, 9.312], [2.378, 8.908, 12.745], [8.206, 0.493, 5.998], [6.148, 6.028, 7.445], [7.42, 10.239, 14.756], [6.993, 0.261, 7.093], [0.966, 4.175, 12.398], [1.548, 9.426, 11.483], [1.627, 2.932, 8.042], [8.802, 3.104, 6.521], [9.94, 9.586, 9.435], [5.395, 8.51, 7.026], [6.852, 3.969, 8.947], [8.483, 2.461, 10.628], [4.33, 6.679, 9.938], [9.749, 0.4, 6.512], [2.838, 5.842, 6.168], [2.587, 2.89, 9.345], [8.428, 6.248, 10.425], [6.857, 6.025, 10.871], [6.639, 9.308, 7.761], [1.596, 1.596, 5.822], [2.998, 2.575, 14.105], [2.412, 4.269, 5.882], [5.726, 8.339, 11.592], [6.33, 1.599, 9.489], [9.667, 7.594, 5.519], [8.064, 9.692, 5.003], [3.077, 5.79, 9.353], [0.899, 9.18, 8.763], [7.376, 5.182, 8.013], [8.457, 6.052, 8.83], [3.389, 1.15, 14.831], [3.48, 4.237, 9.438], [4.929, 6.444, 19.907], [4.599, 8.194, 21.718], [3.45, 9.944, 21.292], [7.408, 4.694, 21.672], [5.483, 7.428, 15.197], [9.852, 8.197, 21.715], [7.451, 9.948, 19.713], [10.545, 1.673, 12.547], [0.787, 1.194, 20.186], [3.347, 0.176, 17.14], [6.044, 4.694, 20.194], [0.506, 10.386, 15.872], [3.454, 2.944, 21.29], [2.156, 4.7, 21.668], [0.856, 1.117, 18.08], [7.456, 6.438, 19.711], [7.161, 7.026, 17.167], [9.678, -0.046, 17.398], [4.927, 2.944, 19.899], [4.925, 9.947, 19.908], [10.178, 6.448, 19.902], [2.154, 1.194, 21.658], [9.851, 4.7, 21.719], [5.192, 6.595, 16.928], [4.547, 8.118, 17.994], [8.707, 6.445, 21.295], [6.042, 1.197, 20.197], [9.849, 1.19, 21.714], [8.705, 2.946, 21.3], [1.784, 0.446, 11.12], [2.201, 2.948, 19.706], [5.074, 1.471, 16.365], [5.613, 4.351, 13.111], [7.457, 2.945, 19.714], [6.08, 1.485, 18.073], [10.177, 2.948, 19.91], [1.623, 2.993, 14.95], [0.316, 4.695, 14.221], [10.171, 9.945, 19.897], [7.41, 8.194, 21.664], [1.843, 1.317, 16.362], [2.201, 9.942, 19.705], [2.206, 6.444, 19.706], [7.534, 3.06, 17.544], [10.383, 6.303, 17.344], [4.596, 1.199, 21.718], [7.678, 7.076, 15.159], [3.453, 6.444, 21.293], [6.19, 4.831, 18.079], [2.789, 8.866, 17.551], [2.963, 4.187, 18.062], [8.772, 5.001, 17.615], [1.061, 4.666, 18.077], [6.479, 2.747, 15.912], [0.792, 4.699, 20.191], [8.226, 10.122, 16.139], [2.158, 8.196, 21.662], [7.548, 8.766, 14.053], [0.848, 8.129, 18.044], [8.705, 9.944, 21.294], [7.407, 1.199, 21.673], [8.683, 2.291, 12.643], [9.446, 7.646, 16.181], [4.598, 4.69, 21.713], [0.791, 8.198, 20.187], [6.039, 8.196, 20.194], [0.884, 5.931, 15.701], [8.947, 1.736, 17.5], [3.415, 2.678, 17.001], [5.832, -0.019, 15.161], [9.093, 5.956, 14.15], [2.701, 8.427, 15.638], [8.13, 4.635, 14.061], [7.527, 3.956, 12.742], [0.604, 8.169, 14.446], [4.383, 8.964, 13.941], [7.534, 5.858, 18.117], [3.52, 5.592, 16.932], [9.274, 3.464, 14.357], [0.845, 6.513, 12.84], [6.76, 5.251, 14.701]]}, "run_times": ["melt and quench of 2 cells with the learned potential PET-MAD, 64 runs (153 atoms): 1,815 to 4,744 s each on 4 vCPUs (AMD EPYC, Intel Xeon).", "r²SCAN relaxation, 127 runs (153 atoms): 96 to 649 s each on 16 vCPUs (AMD EPYC, Intel Xeon).", "HSE06 single point, 4 runs (153 atoms): 370 to 755 s each on 16 vCPUs (AMD EPYC, Intel Xeon)."]}